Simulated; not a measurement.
{"formula": "LaAl3", "space_group": "P6_3/mmc", "property": "relaxed structure and ground state", "method": {"name": "revPBE+D3", "program": "dft", "in_general": "The crystal is relaxed with density functional theory in a plane-wave PAW code, using revPBE+D3, with spin. That is revPBE, a GGA functional, with the D3(BJ) correction for dispersion forces. DFT starts from a learned potential's guess (PET-MAD or PET-OMat) where that lies near the starting structure, and from the starting structure too where the guess goes far. A few collinear magnetic orders are tried wherever a moment survives, and the relaxation keeps the starting symmetry unless such an order lowers it. All this is at 0 K, for perfectly ordered crystals, without zero-point energy, spin–orbit coupling or a Hubbard U."}, "values": {"volume_Å3_per_atom": 21.14, "density_g_per_cm3": 4.32, "formation_energy_eV_per_atom": -0.407, "band_gap_eV": 0.0, "magnetic_order": "none"}, "structure": {"cell": {"a": 6.551, "c": 4.549}, "sites": [["La", "2c", "1/3", "2/3", 0.25], ["Al", "6h", 0.8599, 0.7198, 0.25]], "relaxed_in": "revPBE+D3", "starting_structure": "a calculated one from the Materials Project", "before_relaxation": {"space_group": "P6_3/mmc", "cell": {"a": 6.695, "c": 4.622}, "sites": [["La", "2c", "1/3", "2/3", 0.25], ["Al", "6h", 0.8645, 0.729, 0.25]]}}, "notes_on_the_results": {"notes": ["Relaxed LaAl₃: space group P6_3/mmc, 8 atoms in the primitive cell, 21.14 Å³ per atom, 4.32 g/cm³", "Neighbours: La has 12 Al (6 at 3.16 and 6 at 3.29 Å) [distorted anticuboctahedron]. Al has 6 Al (2 at 2.75 and 4 at 2.78 Å) and 4 La (2 at 3.16 and 2 at 3.29 Å).", "Formation energy: −0.407 eV per atom, from double hcp La (space group P6_3/mmc) and fcc Al (space group Fm-3m).", "Magnetism: no moments survive from a start with parallel spins.", "Band gap (revPBE+D3): none, so it is a metal. The density of states at the Fermi level, averaged over about 0.1 eV, is 0.38 per eV per atom."]}, "run_times": {"this_calculation": ["revPBE+D3 single point, 4 runs (8 atoms): from 6 s (704 k-points) to 13 s (80 k-points, spin-polarised) on 4 vCPUs, summing to 42 s.", "revPBE+D3 relaxation, 2 runs (8 atoms): 14 s (288 k-points, 6 steps) and 16 s (704 k-points, 4 steps) on 4 vCPUs (AMD EPYC).", "revPBE+D3 single point with band energies (8 atoms, 324 k-points, bands at 130 k-points): 26 s on 4 vCPUs (Intel Xeon).", "s-dftd3, D3 dispersion energies at several volumes (8 atoms): 1 s on 4 vCPUs (AMD EPYC).", "Together these used 6.6 vCPU-minutes."]}}